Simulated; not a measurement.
{"material": "amorphous Hf₅₀Si₂₃Lu₁₄Al₁₃ oxide", "nominal_atomic_percent": {"Al": 4.54, "Hf": 17.45, "Lu": 4.89, "O": 65.1, "Si": 8.03}, "how_its_cells_were_made": "The learned potential PET-MAD-S 1.6 cooled 6 melts of about 100 atoms (starting temperature 4300 to 4400 K) at 94 to 97 K/ps, with its pressure corrected to DFT's, to 45% of their starting temperature, and then to 300 K in a few ps. VASP, in r²SCAN+rVV10 without spin, then relaxed each glass's atoms and volume at 0 K. Springs kept the hot anions from pairing. So fast a quench leaves more disorder than a real glass has, and the composition may really crystallise or unmix.", "cell": "Number 1 of 6. One cell's values scatter about the glass's.", "atoms_in_the_cell": {"Al": 5, "Hf": 17, "Lu": 5, "O": 65, "Si": 8}, "structure": {"method": "A learned potential's quench, last relaxed in r²SCAN+rVV10 by our DFT code.", "cubic_cell_side_angstrom": 10.774, "positions_angstrom": {"Al": [[8.71, 4.09, 9.43], [6.94, 5.8, 2.65], [5.47, 5.47, 5.69], [5.81, 8.76, 0.08], [0.63, 4.49, 8.78]], "Hf": [[0.3, 10.57, 10.68], [9.98, 7.18, 9.93], [7.58, 0.51, 5.73], [9.95, 1.56, 8.15], [5.11, 2.38, 6.23], [10.5, 9.4, 5.98], [3.94, 6.7, 2.54], [7.13, 8.11, 4.66], [5.19, 0.28, 8.79], [1.37, 2.66, 2.02], [2.12, 6.4, 5.75], [6.9, 8.21, 7.89], [9.79, 0.45, 2.86], [1.62, 1.08, 5.0], [2.36, 1.8, 7.96], [9.98, 6.43, 6.69], [3.0, 9.05, 7.34]], "Lu": [[4.36, 3.26, 0.52], [6.43, 0.58, 2.69], [3.26, 5.47, 8.61], [2.68, 8.2, 10.74], [9.86, 5.81, 3.16]], "O": [[8.37, 2.36, 5.52], [0.32, 6.18, 4.82], [2.26, 6.54, 1.38], [8.28, 3.43, 0.24], [0.18, 10.21, 4.24], [0.56, 8.61, 10.07], [8.05, 7.06, 3.14], [9.83, 5.48, 8.67], [6.93, 9.9, 1.04], [1.51, 10.39, 6.52], [0.28, 1.89, 3.67], [4.85, 1.2, 10.62], [3.1, 8.39, 3.11], [8.92, 7.74, 8.01], [2.21, 3.59, 8.78], [9.14, 0.13, 9.76], [4.76, 3.91, 4.81], [9.19, 7.92, 5.38], [6.46, 4.07, 6.45], [6.48, 6.91, 6.26], [2.6, 2.84, 3.67], [10.35, 3.2, 9.39], [2.98, 1.69, 1.22], [4.82, 4.96, 9.96], [5.96, 7.35, 9.65], [8.41, 3.09, 7.93], [9.38, 0.08, 6.8], [6.15, 2.66, 1.73], [2.18, 4.03, 0.67], [6.48, 5.75, 1.01], [5.92, 1.25, 4.73], [6.4, 1.05, 7.28], [7.41, 5.29, 9.31], [5.52, 9.25, 3.94], [4.36, 9.69, 10.44], [3.11, 10.73, 4.31], [2.22, 10.22, 0.59], [6.88, 9.76, 9.43], [5.7, 6.28, 3.89], [0.59, 2.08, 6.8], [3.24, 8.02, 5.71], [3.94, 5.56, 6.64], [4.77, 7.72, 1.12], [10.41, 6.32, 0.99], [8.47, 8.21, 10.6], [2.95, 7.61, 8.73], [7.22, 9.36, 6.28], [5.02, 9.25, 7.68], [3.13, 1.96, 6.07], [1.2, 5.77, 9.97], [4.43, 10.54, 2.13], [0.82, 0.88, 9.11], [1.15, 5.38, 7.25], [4.45, 2.24, 8.19], [9.5, 10.0, 1.22], [8.02, 4.39, 2.75], [0.78, 7.89, 6.81], [0.18, 1.26, 1.27], [3.21, 0.03, 8.47], [8.86, 4.95, 5.92], [0.47, 4.49, 2.2], [2.88, 5.53, 4.07], [8.1, 10.39, 3.91], [8.34, 1.77, 2.38], [4.24, 4.54, 2.3]], "Si": [[3.98, 9.67, 3.5], [1.16, 5.39, 0.88], [8.24, 9.84, 10.74], [3.71, 0.25, 0.69], [3.6, 4.09, 3.72], [6.21, 5.81, 10.21], [7.71, 3.13, 1.7], [8.05, 3.65, 6.41]]}}, "density": {"method": "The volume that VASP's r²SCAN+rVV10 gave after the learned potential's quench.", "known_error": "It was 4% from the measured density (root mean square) in 45 oxide glasses and dense films.", "g_per_cm3": 7.05}, "thermal_conductivity": {"method": "Calculated by the harmonic theory of Allen and Feldman, in r²SCAN+rVV10 without spin, by our plane-wave PAW DFT code. That relaxed the cell's atoms again at its volume, to 0.003 eV/Å, and found its force constants by perturbation theory, at 500 eV and Γ. They were interpolated to 4×4×4 wavevectors, with the long-ranged forces of the Born charges. A mode's diffusivity sums its couplings to the others by the heat flux, and we gave that sum's delta function a Gaussian's standard deviation of 1.3 meV, which is four spacings of the lower half of the modes. The modes have Bose–Einstein statistics, and the structure is frozen at every temperature. Anharmonicity, the long free paths of sound waves, any electrons' heat and a film's interfaces are left out.", "known_error": "It usually reads low, and it failed its check on films. For about 55 bulk oxide glasses at room temperature, it gave a median 0.8 of the measured value, and 0.65 to 1.1 for eight in ten. About a quarter of those were measured as diffusivities, which we multiplied by our own heat capacities. For 19 oxide and nitride films the median was 0.8 too, but that range was 0.5 to 1.6, and it predicted the changes between one laboratory's films no better than assuming none. In–Zn and In–Ga–Zn oxides read 0.45 to 0.75, and no oxide of Hf or Zr could be checked. Other temperatures are nearly unchecked, and the cold values can be much lower still, as Si₃N₄'s was at 100 K.", "at_300_k_w_per_m_k": 0.73, "along_x_y_and_z_at_300_k_w_per_m_k": [0.769, 0.725, 0.694], "by_temperature_w_per_m_k": {"100 K": 0.354, "150 K": 0.488, "200 K": 0.593, "250 K": 0.672, "300 K": 0.73, "400 K": 0.805, "500 K": 0.848, "600 K": 0.874}}, "dielectric_response": {"method": "Perturbation theory in r²SCAN+rVV10 by our DFT code, on a shifted 2×2×2 mesh, with the ions' part from the harmonic modes at Γ. One soft mode can dominate that part in a cell.", "known_error": "These weren't themselves checked against measurements. In 356 oxide cells both constants were a median 2% above those of a method in VASP, whose static constant erred by about 25% against measured oxides. That one was 1.6 to 1.8 times too high for five of nine films with much La or Zr, and only 0.4 to 0.6 of the four highest measured constants, those of Nb₂O₅, SrTa₂O₆, LaLuO₃ and a bismuth borate.", "electronic_dielectric_constant": 3.56, "static_dielectric_constant": 13.6, "mean_born_charges_e": {"Al": 3.01, "Hf": 4.71, "Lu": 3.73, "O": -2.19, "Si": 3.62}}, "run_times": ["r²SCAN+rVV10 relaxation, perturbation theory with a field and Allen–Feldman sums in our DFT code (100 atoms): 654 s on 16 vCPUs (AMD EPYC)."]}